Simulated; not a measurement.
{"film": "amorphous Ga–Zn oxide (Ga:Zn = 1:1)", "defect": "an oxygen vacancy", "method": "Plane-wave PAW DFT in VASP 6.6.1, with the potentials In_d, Ga_d_GW, Zn, O and H, at 450 eV, in a periodic amorphous cell of about 72 metal atoms, made self-consistent at the one k-point (¼, ¼, ¼). Each run begins with a rough one in PBEsol, which in a charged cell gives a BRMIX warning, as it starts from neutral atoms. Every run is a single point at a structure that r²SCAN relaxed in our DFT code, in a cell that a learned potential had quenched. A defect's structure is a minimum from a search about one site. It needn't be the lowest there, nor its charge the stable one. The cell has one defect for about 100 O, and a uniform background cancels any charge. Its O are matched to the perfect film's by the least movement, which also names any vacant site, and a distance from the defect is from the nearest of that site and its H. r²SCAN and LAK are meta-GGAs, and HSE06 is a screened hybrid. A shift is a core electron's binding energy, as XPS sees it, less its element's mean in the perfect cell. An initial-state shift has no hole, and is that of the depth of r²SCAN's 1s level, for the metals too. A shift with the hole comes from the cost in total energy of taking an electron from one atom's O 1s, In 3d, Ga 2p or Zn 2p shell and out of the cell, while the valence electrons relax, without spin, and the atoms and the other core electrons are held. That cost less the 1s level's depth is set against its mean over eight O, or two atoms of that metal, drawn at random from the perfect cell, and the difference is added to the initial-state shift. A defect's cell is aligned with the perfect one on the levels of the half of the atoms that lie furthest from the defect. The atoms described are any hydroxyl's O, the nearest metal to any H on metal and, where electrons are trapped, the nearby metal or pair of metals whose spheres gain most s electrons in r²SCAN. Beside an H, those must also match the metals that hold the electrons in our DFT code. If that leaves no O or no metal, the most changed one is added, which is that within 4 Å whose 1s level the defect moves most, up or down. In, Ga and Zn count as bonded to O within 2.65, 2.35 and 2.5 Å, and to H within 2.45, 2.2 and 2.25, and H to O within 1.3.", "film's_making": "The film is modelled by 8 cubic, periodic and stoichiometric cells of 162 atoms, with no surface and no hydrogen of their own. A learned potential cooled each from a melt, at 10 K/ps from 1,900 to 700 K, at no pressure. r²SCAN relaxed the cells to zero pressure, though a cube keeps a shear stress of about 1 GPa, and aged them: it put a vacancy (neutral, and +2) or a proton at each O, or a hydride beside each metal atom, relaxed, undid that and relaxed again, and kept any form that was over 0.04 eV lower with no O–O or metal–metal bond. A wider search can still find lower ones. A sputtered or ALD film isn't made so, and its structure may differ.", "known_errors": "An initial-state shift can have the wrong sign beside a defect: in our first 450 or so defects, r²SCAN's hole added 0.4 to 1.0 eV at a hydroxyl, and took 0.3 to 1.0 eV from a metal with trapped electrons, 0.2 ± 0.1 from a hydride's metal and 0.1 ± 0.2 from an O beside a vacancy. Beside a charged defect that was alone, with no free carriers, the shifts would be roughly 0.2 eV higher for each positive charge and lower for each negative one, which can be 100% of them, and that isn't added. The few drawn atoms leave the zero of the shifts with a hole unsure by about 0.04 eV, or 8% of a shift of 0.5 eV. In five defects' cells, a cutoff of 600 eV or four k-points moved r²SCAN's shifts by at most 0.01 eV, or 2% of their mean size. Between gases, such shifts were within about 5% of those of PySCF with all electrons, though each metal had only two or three gases. No larger cell was tried, and no second code has repeated a film.", "lab_check": "Against hydroxyls' measured O 1s shifts in eight crystalline hydroxides and oxyhydroxides, r²SCAN's were 14% (0.16 eV) off on average, mostly too small, which passes our bar of 25%. LAK's and HSE06's were 12% off. In amorphous InGaZnO₄, ZnGa₂O₄ and ZnAl₂O₄, seven separations of O 1s from a metal's line, less the same in that metal's own oxide, were 92% (0.23 eV) off in r²SCAN, which misses that bar, though the sources themselves scatter by 0.1 to 0.3 eV. The shifts of metal–metal bonds in GaSe and InSe had the right sign and were 33% too small, but are too few for a test. No shift at a vacancy or a hydride was checked.", "series": "XPS shifts: oxygen vacancies in amorphous Ga–Zn oxide (Ga:Zn = 1:1)", "cell": {"name": "cell 2, site 102", "atoms_with_no_defect": "Ga36 Zn36 O90", "side_Å": 12.53, "film's_density_g/cm³": 5.17}, "charge": "+2", "metals_about_the_vacant_site_in_the_perfect_film": "GaZn3", "atoms_within_4_Å_of_the_defect_or_described_below,_by_their_numbers_in_this_cell,_xyz_in_Å": "the vacant site: 0.00 0.00 0.00; O 134: 1.62 1.02 -0.44; O 106: -0.57 -0.17 1.92; Ga 9: -0.37 -1.77 1.11; Zn 40: 1.35 0.49 1.62; Zn 58: 1.72 -0.93 -1.09; Zn 36: 0.03 2.01 -0.99; O 102: 1.45 -1.60 0.78; O 130: -1.21 -2.21 -0.56; O 104: -2.03 -0.03 -2.12; O 101: -1.99 2.14 -0.43; Ga 19: -1.05 -1.59 -2.29; O 110: 0.70 -1.21 -2.71; Ga 24: -3.07 0.63 -0.69; O 109: -3.29 -0.54 0.65; O 126: 0.02 1.98 -2.88; O 158: 1.36 2.25 2.37; Zn 65: -1.42 3.03 1.20; Ga 18: -1.62 0.62 3.23; O 79: 0.28 3.67 0.01; Ga 20: 3.48 1.28 -0.15; O 97: 3.38 0.61 1.56; O 82: 3.65 -0.78 -1.00; O 124: -0.58 -3.54 1.52; Ga 23: -1.45 1.11 -3.48", "about_this_form": ["The film doesn't go back once this defect is undone, so its changes include a lasting rearrangement."], "atoms": [{"line": "O 1s of atom 130", "is": "the most changed O within 4 Å", "neighbours_(and_how_many_O_each_metal_has)": "Ga at 1.85 Å (4 O), Ga at 1.92 Å (4 O), Ga at 2.01 Å (5 O), Zn at 2.22 Å (4 O)", "from_the_defect_Å": 2.58, "in_the_perfect_film": "Ga at 1.80 Å (4 O), Ga at 1.87 Å (5 O), Ga at 1.88 Å (5 O)", "moved_from_there_Å": 0.32, "initial-state_shift_in_r²SCAN_eV": 0.62, "of_which_the_change_from_the_perfect_film_eV": 0.89, "shift_with_the_hole_eV": {"r²SCAN": 0.7, "LAK": 0.71, "HSE06": 0.74}}, {"line": "Zn 2p of atom 36", "is": "the most changed metal within 4 Å", "neighbours": "O at 1.89, 1.95, 1.95 and 2.11 Å; nearest metal Zn at 2.81 Å", "from_the_defect_Å": 2.24, "in_the_perfect_film": "O at 1.94, 2.00, 2.01, 2.12 and 2.19 Å; nearest metal Zn at 2.76 Å", "moved_from_there_Å": 0.24, "initial-state_shift_in_r²SCAN_eV": 0.16, "of_which_the_change_from_the_perfect_film_eV": 0.42, "shift_with_the_hole_eV": {"r²SCAN": 0.08, "LAK": 0.07, "HSE06": 0.11}}], "other_atoms_within_4_Å": {"columns": "the atom (and its neighbours), its distance from the defect in Å, its initial-state shift in r²SCAN, and the change in that from the perfect film, in eV", "rows": ["O 134 (GaZn3) 1.96 0.06 0.34", "O 106 (Ga2Zn) 2.01 0.40 0.41", "Ga 9 (4 O, was 5 O) 2.12 0.33 0.24", "Zn 40 (5 O, was 4 O) 2.17 -0.11 -0.23", "Zn 58 (4 O) 2.24 0.15 0.03", "O 102 (GaZn3, was GaZn2) 2.30 0.29 0.56", "O 104 (Ga3) 2.93 0.55 0.21", "O 101 (GaZn3) 2.96 0.65 0.26", "Ga 19 (4 O) 2.98 0.30 0.26", "O 110 (Ga2Zn) 3.05 0.45 0.13", "Ga 24 (4 O) 3.21 0.10 -0.07", "O 109 (GaZn2, was Ga2Zn) 3.40 -0.12 -0.54", "O 126 (GaZn2) 3.50 -0.03 0.32", "O 158 (GaZn2) 3.54 -0.83 -0.56", "Zn 65 (4 O) 3.55 0.34 -0.08", "Ga 18 (4 O) 3.67 0.00 0.03", "O 79 (GaZn3) 3.68 0.22 0.04", "Ga 20 (5 O, was 4 O) 3.71 0.24 0.32", "O 97 (Ga2Zn) 3.77 -0.25 0.02", "O 82 (Ga2Zn2, was GaZn2) 3.86 0.07 0.30", "O 124 (Ga3, was Ga3Zn) 3.89 0.12 -0.23", "Ga 23 (4 O) 3.93 0.32 0.21"]}, "initial-state_shifts_in_r²SCAN_of_the_cell's_89_O": {"mean_change_from_the_perfect_film_of_the_14_within_4_Å_eV": 0.15, "greatest_eV": {"here": 0.87, "at_the_same_sites_in_the_perfect_film": 0.87}, "number_over_+0.8_eV": {"here": 3, "at_the_same_sites_in_the_perfect_film": 2}}, "rough_addition_to_the_shifts_beside_the_defect_if_it_were_alone,_with_no_background_or_free_carriers,_as_a_point_charge_in_the_film's_calculated_static_permittivity_eV": 0.49, "mean_seconds_for_one_hole_on_16_vCPUs,_with_the_last_two_starting_from_r²SCAN's_orbitals": {"the start in PBEsol": 254, "r²SCAN": 330, "LAK": 348, "HSE06": 2716}, "run_times": ["r²SCAN ground state, with core levels and field gradients, in VASP, 2 runs (161 to 162 atoms): 400 to 597 s each on 16 vCPUs (Intel Xeon).", "single points with a core hole in r²SCAN, then LAK, then HSE06, in VASP, 2 runs (161 atoms): 3,235 to 4,065 s each on 16 vCPUs (AMD EPYC).", "LAK ground state, with core levels and field gradients, in VASP (161 atoms): 660 s on 16 vCPUs (AMD EPYC).", "HSE06 ground state, with core levels and field gradients, in VASP (161 atoms): 2,720 s on 16 vCPUs (Intel Xeon)."]}